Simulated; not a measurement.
{"formula": "C16H12Cl2F2N2", "space_group": "P2_1/c", "property": "electric field gradients and quadrupole couplings", "method": {"name": "r²SCAN+rVV10", "program": "dft", "known_error": "In our tests on 74 crystals, 83 quadrupole couplings of various elements lay typically 10% from the measured ones, and within 25% four times in five, though small ones can be far off."}, "notes": ["The gradients are for atoms at rest. Vzz is the tensor's principal value of largest size. A coupling is the size of eQVzz/h, for the isotope's tabulated quadrupole moment Q (Stone, IAEA, INDC(NDS)-0833, 2021). A site's number counts its element's sites in the structure's order.", "Our tests had no ²H, and no ¹⁴N in a molecule. Where water or a CH₃, NH₃ or NH₄ group turns, a measured coupling is an average, and can be far smaller.", "The remaining notes are on the crystal's structure and ground state.", "In a crystal of molecules, the gap in r²SCAN+rVV10 was typically 35 to 45% narrower than by G₀W₀ in our tests."], "caution": "Some of these results are doubtful; see the notes after them.", "values": {"sites": {"C1": {"Vzz_1e21_V_per_m2": 2.0, "asymmetry": 0.55}, "C2": {"Vzz_1e21_V_per_m2": 3.21, "asymmetry": 0.04}, "C3": {"Vzz_1e21_V_per_m2": 2.91, "asymmetry": 0.22}, "C4": {"Vzz_1e21_V_per_m2": 2.01, "asymmetry": 0.36}, "C5": {"Vzz_1e21_V_per_m2": 3.03, "asymmetry": 0.18}, "C6": {"Vzz_1e21_V_per_m2": 4.0, "asymmetry": 0.94}, "C7": {"Vzz_1e21_V_per_m2": 2.57, "asymmetry": 0.35}, "C8": {"Vzz_1e21_V_per_m2": 3.04, "asymmetry": 0.95}, "H1": {"Vzz_1e21_V_per_m2": 2.58, "asymmetry": 0.05, "isotope": "2H", "quadrupole_coupling_size_MHz": 0.179, "highest_NQR_line_MHz": 0.136}, "H2": {"Vzz_1e21_V_per_m2": 2.59, "asymmetry": 0.07, "isotope": "2H", "quadrupole_coupling_size_MHz": 0.179, "highest_NQR_line_MHz": 0.138}, "H3": {"Vzz_1e21_V_per_m2": 2.89, "asymmetry": 0.05, "isotope": "2H", "quadrupole_coupling_size_MHz": 0.199, "highest_NQR_line_MHz": 0.152}, "H4": {"Vzz_1e21_V_per_m2": 2.69, "asymmetry": 0.04, "isotope": "2H", "quadrupole_coupling_size_MHz": 0.186, "highest_NQR_line_MHz": 0.141}, "H5": {"Vzz_1e21_V_per_m2": 2.75, "asymmetry": 0.07, "isotope": "2H", "quadrupole_coupling_size_MHz": 0.19, "highest_NQR_line_MHz": 0.146}, "H6": {"Vzz_1e21_V_per_m2": 2.89, "asymmetry": 0.07, "isotope": "2H", "quadrupole_coupling_size_MHz": 0.2, "highest_NQR_line_MHz": 0.153}, "N": {"Vzz_1e21_V_per_m2": -9.49, "asymmetry": 0.31, "isotope": "14N", "quadrupole_coupling_size_MHz": 4.69, "highest_NQR_line_MHz": 3.88}, "Cl": {"Vzz_1e21_V_per_m2": 36.0, "asymmetry": 0.15, "Vzz_axis": "towards a neighbouring C", "isotope": "35Cl", "quadrupole_coupling_size_MHz": 71.2, "highest_NQR_line_MHz": 35.7}, "F": {"Vzz_1e21_V_per_m2": 27.6, "asymmetry": 0.18}}}, "structure": {"cell": {"a": 7.057, "b": 11.29, "c": 10.278, "beta": 121.07}, "sites": [["C", "4e", 0.1171, 0.0178, 0.0626], ["C", "4e", 0.1968, 0.0333, 0.3108], ["C", "4e", 0.2318, 0.6326, 0.9846], ["C", "4e", 0.2386, 0.5117, 0.9569], ["C", "4e", 0.2621, 0.6719, 0.1218], ["C", "4e", 0.2784, 0.0675, 0.5723], ["C", "4e", 0.2989, 0.5909, 0.2347], ["C", "4e", 0.3059, 0.0292, 0.7093], ["H", "4e", 0.1314, 0.1149, 0.0689], ["H", "4e", 0.1894, 0.1298, 0.2971], ["H", "4e", 0.1983, 0.6938, 0.8939], ["H", "4e", 0.2338, 0.516, 0.5314], ["H", "4e", 0.2537, 0.7346, 0.6425], ["H", "4e", 0.322, 0.6199, 0.3423], ["N", "4e", 0.168, 0.536, 0.7045], ["Cl", "4e", 0.3404, 0.1324, 0.8433], ["F", "4e", 0.29, 0.1839, 0.551]], "relaxed_in": "r²SCAN+rVV10", "starting_structure": "a measured one from the Crystallography Open Database"}, "ground_state": {"method": "r²SCAN+rVV10", "program": "dft", "energy_above_hull_meV_per_atom": 338, "magnetic_order": "none"}, "notes_on_the_results": {"notes": ["Among the atoms of Cl, Vzz lies along 2 different directions.", "By Löwdin's projections, Cl's p orbital along the axis of Vzz holds 1.26 electrons, and the two across it 1.93 each on average. These counts move charge from anions to cations, so they compare only between sites with like neighbours, and to about 0.03 electron. In our tests such counts followed large changes of a gradient, but not always those of about 10%.", "Where the asymmetry is near 1, Vzz's sign and axis say little."]}, "run_times": {"this_property": ["r²SCAN+rVV10 single point with electric field gradients (68 atoms, 60 k-points): 40 s on 16 vCPUs (Intel Xeon).", "r²SCAN+rVV10 single point (68 atoms, 60 k-points): 60 s on 16 vCPUs (Intel Xeon).", "Together these used 27 vCPU-minutes."]}}